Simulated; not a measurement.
{"formula": "LiTl3Se2", "space_group": "C2/m", "property": "electric field gradients and quadrupole couplings", "method": {"name": "r²SCAN+rVV10", "program": "dft", "known_error": "In our tests on 74 crystals, 83 quadrupole couplings of various elements lay typically 10% from the measured ones, and within 25% four times in five, though small ones can be far off."}, "notes": ["The gradients are for atoms at rest. Vzz is the tensor's principal value of largest size. A coupling is the size of eQVzz/h, for the isotope's tabulated quadrupole moment Q (Stone, IAEA, INDC(NDS)-0833, 2021). A site's number counts its element's sites in the structure's order.", "Spin–orbit coupling is left out, which can move the gradients at and beside Tl. In our tests it moved some heavy elements' by next to nothing, and Bi's in Bi₂Se₃ by over half.", "We haven't compared a gradient at Tl1, Tl2 and Tl3 with measurement, so the known error doesn't cover it.", "The remaining notes are on the crystal's structure and ground state.", "Without spin–orbit coupling, a narrow gap in r²SCAN+rVV10 of a compound of Sb, Te, Hg or Tl can be too wide as well as too narrow.", "With spin–orbit coupling a gap in r²SCAN+rVV10 is usually too narrow, so it needn't be nearer the real one than the gap without."], "caution": "Some of these results are doubtful; see the notes after them.", "structure": {"cell": {"a": 17.014, "b": 4.17, "c": 11.747, "beta": 123.32}, "sites": [["Li", "4i", 0.0741, 0, 0.1531], ["Tl", "4i", 0.1441, 0, 0.5022], ["Tl", "4i", 0.2599, 0, 0.8549], ["Tl", "4i", 0.4446, 0, 0.2578], ["Se", "4i", 0.1054, 0, 0.9582], ["Se", "4i", 0.3562, 0, 0.6867]], "relaxed_in": "r²SCAN+rVV10", "starting_structure": "a calculated one from the Alexandria database"}, "values": {"sites": {"Li": {"Vzz_1e21_V_per_m2": -0.02, "asymmetry": 0.45, "Vzz_axis": "at 59° to its shortest bond (to Se)", "isotope": "7Li", "quadrupole_coupling_size_MHz": 0.02, "highest_NQR_line_MHz": 0.01}, "Tl1": {"Vzz_1e21_V_per_m2": -8.25, "asymmetry": 0.86}, "Tl2": {"Vzz_1e21_V_per_m2": -10.8, "asymmetry": 0.78}, "Tl3": {"Vzz_1e21_V_per_m2": -10.3, "asymmetry": 0.08}, "Se1": {"Vzz_1e21_V_per_m2": -8.88, "asymmetry": 0.1}, "Se2": {"Vzz_1e21_V_per_m2": 6.74, "asymmetry": 0.72}}}, "ground_state": {"method": "r²SCAN+rVV10", "program": "dft", "energy_above_hull_meV_per_atom": 35, "magnetic_order": "none"}, "notes_on_the_results": {"notes": ["Where the asymmetry is near 1, Vzz's sign and axis say little."]}, "run_times": {"this_property": ["r²SCAN+rVV10 single point with electric field gradients (12 atoms, 120 k-points): 14 s on 16 vCPUs (Intel Xeon)."]}}